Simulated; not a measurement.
{"formula": "RuRh7Pt4", "space_group": "P-3m1", "property": "Mössbauer parameters", "of": {"nucleus": "99Ru"}, "method": {"name": "r²SCAN", "program": "dft", "known_error": "In our tests its isomer shifts missed 11 measured ones by 0.06 mm/s on average, of a range of 1.9."}, "notes": ["The parameters are for atoms at rest. Velocities are for the γ ray of 89.4 keV. The coupling is eQVzz, for the excited level's tabulated quadrupole moment Q of +231 mb (Stone, IAEA, INDC(NDS)-0833, 2021).", "The hyperfine field rests on the calculated magnetic order, leaves out its orbital and dipolar parts, which can be as large, and isn't given as a value. In our tests on two oxides, with parallel spins, it was 0.9 and 2.9 times the measured one.", "The isomer shift is against Ru metal, from the density at the nucleus by a straight line that is fitted to the measured shifts of 11 sites. Four of those are complex ions, which we calculated in salts of our own choice. We haven't compared this nucleus's calculated couplings with measured ones.", "Spin–orbit coupling is left out, which can move the gradients at and beside Pt. In our tests it moved some heavy elements' by next to nothing, and Bi's in Bi₂Se₃ by over half.", "The gradients are those of the magnetic state, whose order, uneven filling of the orbitals or slight distortion can give a site a gradient or an asymmetry that the structure's symmetry forbids."], "caution": "Some of these results are doubtful; see the notes after them.", "values": {"sites": {"Ru": {"isomer_shift_mm_per_s": -0.02, "quadrupole_coupling_mm_per_s": 0.06, "Vzz_1e21_V_per_m2": 0.81, "asymmetry": 0, "Vzz_axis": "along c", "contact_hyperfine_field_T": null}}}, "structure": {"cell": {"a": 2.719, "c": 26.717}, "sites": [["Ru", "1a", 0, 0, 0], ["Rh", "1b", 0, 0, 0.5], ["Rh", "2c", 0, 0, 0.2512], ["Rh", "2d", "1/3", "2/3", 0.0795], ["Rh", "2d", "1/3", "2/3", 0.3309], ["Pt", "2d", "1/3", "2/3", 0.5843], ["Pt", "2d", "1/3", "2/3", 0.8343]], "relaxed_in": "r²SCAN", "starting_structure": "a calculated one from the Alexandria database"}, "ground_state": {"method": "r²SCAN", "program": "dft", "energy_above_hull_meV_per_atom": 23, "magnetic_order": "ferrimagnetic", "kind_of_order_is_decided_in_this_method": false}, "notes_on_the_results": {"notes": ["At Ru, a coarser mesh of k-points changes the quadrupole coupling by 0.01 mm/s.", "At Ru the calculation gives a contact hyperfine field of zero.", "By Löwdin's projections, Ru's d orbitals hold 7.13 electrons, and dxy + dx²−y² − (dxz + dyz)/2 − dz² is +0.07, with z along the axis of Vzz. These counts move charge from anions to cations, so they compare only between sites with like neighbours, and to about 0.03 electron. A positive imbalance makes Vzz more positive, but uneven p orbitals, which aren't counted, often outweigh it.", "The remaining notes are on the crystal's structure and ground state.", "The magnetic order is undecided, since the lowest states are too close to rank with confidence. DFT often gives a metal weak moments that the real one lacks, so this one's may not be real."]}, "run_times": {"this_property": ["r²SCAN single point with electric field gradients, 2 runs (12 atoms, spin-polarised): 25 s (648 k-points) and 67 s (1,152 k-points) on 16 vCPUs (AMD EPYC).", "r²SCAN single point (12 atoms, 648 k-points, spin-polarised): 30 s on 16 vCPUs (AMD EPYC).", "Together these used 33 vCPU-minutes."]}}